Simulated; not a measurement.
{"property": "core-level binding energies and their shifts (XPS)", "surface": "bare Ru(0001)", "species": "O (oxygen atom), adsorbed whole. It is bonded to 3 Ru of the surface, in a hollow with an atom of the next layer beneath it.", "structure_from": "r²SCAN+rVV10 in our DFT code relaxed it, after a search with a learned potential. It's the lowest structure found in which the adsorbate stays whole, and its reactions, which may lead lower, weren't searched for. In that functional it lies at -6.00 eV from the clean slab and the free adsorbate.", "series": ["Core levels after adsorption of single atoms on bare Ru(0001), changing the element", "Core levels after adsorption of O on the close-packed faces of bare metals, changing the metal", "Core levels after adsorption of O on the metals, nitrides and oxides that meet in selective deposition, changing the surface", "Core levels after adsorption of O on Ru(0001), changing how the surface is ended"], "slab": "The slab was cut from the bulk crystal, with 4 atomic layers. The lowest 2 are held at the bulk's places. Here its cell has 64 Ru and O in all, on 1.01 nm², which makes 0.99 of the added species per nm².", "definition": "A binding energy is the energy that takes one electron out of that atom's core shell, with the other electrons relaxed and the nuclei held, as in the main line of an X-ray photoelectron spectrum (XPS). It counts from the Fermi level. For a shift from a gas, the clean face's work function is added. A shift is this line less the other, so that a positive one is a higher binding energy. Its initial-state part is the change in the depth of the shell's Kohn–Sham level without a hole, and its final-state part is the rest, which is negative where the hole is better screened. Satellites, multiplets and vibrations are left out.", "method": "Plane-wave PAW DFT in VASP 6.6.1, in r²SCAN, RPBE and PBEsol, all on that one structure, with a cutoff of 450 eV, real-space projectors, Gaussian smearing of 0.15 eV, a shifted 3×3 mesh, and the Coulomb kernel cut off across the vacuum. The PAW files are Ru and O. Each energy is the difference of two self-consistent total energies, with and without the hole (ΔSCF). The hole is spherical and has no spin, and the rest of the core is frozen. The runs have no spin. The electron goes to the Fermi level. Our own classical correction, for a charge and its mirror image with the calculated dipole, takes out the repulsion of the hole's periodic images. Charges are Bader's, from critic2, and count the hole's own. They're only a rough guide to a shift, since a hole makes its atom's basin swell, and the border between two atoms of one element moves easily. So a species' gain of Bader electrons overstates what the hole draws from the slab, most of all where its atom is bonded to the surface. A bond here is a distance within about 0.4 Å of the sum of two covalent radii.", "scale": "The calculation gives only differences, so each functional is made to match one measured line of each element, which no shift depends on: O 1s at 539.9 eV in H2O gas (as given by Ozaki et al., 2016); Ru 3d5/2 at 280 eV from the Fermi level in ruthenium (as given by the X-Ray Data Booklet).", "known_errors": "Our lab check was on faces of metals, clean and with atoms or small molecules. r²SCAN missed 19 measured shifts of the substrate's own top atoms by 0.07 eV on average, or 20% of their mean size (RPBE by 0.06 eV and PBEsol by 0.06 eV), and by 0.1 at most, and had the right sign in 15 of the 15 of 0.2 eV or more. It missed 34 binding energies by 0.20 eV on average, or 0.05% (RPBE by 0.26 eV and PBEsol by 0.27 eV), and by 0.7 at most. In a change of those from one species or surface to another it missed by 0.29 eV, or 23% of the changes' mean size. That met our own marks. On the molecules by which we chose the PAW files, r²SCAN's shifts differed on average from those of all-electron PySCF, whose whole core relaxes, by 0.03 eV for O (2%; 8 molecules; 0.05 eV in the final-state part alone) and 0.34 eV for Ru (5%; 3 molecules; 0.07 eV in the final-state part alone). In tests on Al, Cu or Ru, a line moved by 0.02 eV on average and 0.07 at most with the holes twice as far apart, at the same coverage (6 holes, in PBEsol); by 0.01 eV on average and 0.02 at most with a finer k-mesh (6 holes, in PBEsol); by 0.04 eV on average and 0.14 at most with a cutoff of 600 eV and exact projectors (6 holes, in r²SCAN). At the top of a tall species the holes' distance moved one by 0.11 eV. No thicker slab of a metal was tested. No shift of a surface species from a free molecule was checked against measurements, and such a one also has the error of the face's vacuum level. The lines are for this coverage, and include the field of the species in the other cells. In three PBEsol tests outside metals, a quarter of the coverage moved a line by 0.14 to 0.37 eV, or 14 to 27% of the species' change to the vacuum level. A line also depends on its structure: bonds 0.02 Å shorter moved one molecule's Hf 4f by 0.22 eV.", "substrate": {"about": "Its own lines are of a hole in a supercell of 96 atoms of the bulk crystal, at the slab's calculated lattice. The scales' crystals have lattices of their own, so even a pure metal's line can differ a little from the one that sets its scale.", "binding_energy_eV": {"Ru 3d5/2": {"r²SCAN": 279.99, "RPBE": 280.0, "PBEsol": 279.99}}, "clean_face's_work_function_eV": {"r²SCAN": 5.05, "RPBE": 4.87, "PBEsol": 5.17}, "work_function_with_the_species_in_r²SCAN_eV": 5.09}, "lines": [{"line": "O 1s", "atom": "O1", "which_is": "O, bonded to 3 Ru of the surface", "atoms_like_it_with_itself": 1, "bond_lengths_ang": {"surface Ru": [1.98, 1.98, 1.98]}, "height_over_the_clean_face's_outermost_heavy_atom_ang": 1.1, "binding_energy_eV": {"r²SCAN": 530.32, "RPBE": 530.43, "PBEsol": 530.65}, "shifts": [{"from": "free H2O's O bonded to 2 H", "eV": {"r²SCAN": -4.53, "RPBE": -4.6, "PBEsol": -4.08}, "initial-state_part_in_r²SCAN_eV": 1.92, "final-state_part_in_r²SCAN_eV": -6.45}], "in_r²SCAN": {"bader_charge_without_and_with_the_hole_e": [-0.86, -0.64], "species'_gain_of_bader_electrons_with_the_hole": 0.79, "correction_for_the_hole's_images_already_included_eV": 0.0}}, {"line": "Ru 3d5/2", "atom": "Ru2", "which_is": "surface Ru bonded to 9 Ru, and to O of the species", "atoms_like_it_with_itself": 3, "bond_lengths_ang": {"Ru": "2.58 to 2.87", "species O": [1.98]}, "height_over_the_clean_face's_outermost_heavy_atom_ang": 0.1, "binding_energy_eV": {"r²SCAN": 279.98, "RPBE": 279.97, "PBEsol": 279.98}, "shifts": [{"from": "the substrate's own line", "eV": {"r²SCAN": -0.01, "RPBE": -0.03, "PBEsol": -0.01}, "initial-state_part_in_r²SCAN_eV": 0.07, "final-state_part_in_r²SCAN_eV": -0.08}], "in_r²SCAN": {"bader_charge_without_and_with_the_hole_e": [0.21, -0.09], "correction_for_the_hole's_images_already_included_eV": 0.0}}], "agreement_of_the_functionals": {"shifts_whose_sign_they_agree_on": 1, "shifts_whose_sign_they_disagree_on": 0, "other_shifts_within_0.1_eV_of_zero_in_one_or_more": 1, "their_mean_span": "0.27 eV, or 12% of the shifts' mean size"}, "clean_face's_top_atoms'_binding_energies_in_r²SCAN_eV": ["Ru bonded to 9 Ru, 0.0 Å deep: 279.65", "Ru bonded to 12 Ru, 2.0 Å deep: 280.16"], "structure": {"about": "In Å, with z along the outward normal. The atoms with lines are numbered, and the rest of the species and the slab's nearest atoms follow.", "cell_ang": [[10.788, 0.0, 0.0], [-5.394, 9.343, 0.0], [0.0, 0.0, 18.0]], "atoms": ["O1 0.00 0.00 0.00", "Ru2 0.00 1.66 -1.09", "Ru -1.43 -0.83 -1.09", "Ru 1.43 -0.83 -1.09", "Ru -1.33 2.33 -3.20", "Ru 1.34 2.33 -3.20", "Ru -1.33 3.87 -1.16", "Ru 1.34 3.87 -1.16", "Ru 0.01 0.00 -3.26", "Ru -2.74 1.58 -1.17", "Ru 2.75 1.59 -1.17", "Ru 0.00 -3.17 -1.17"]}, "run_times": ["the ground state of a slab in VASP, in PBEsol and then RPBE and then r²SCAN (65 atoms): 1,092 s on 16 vCPUs (AMD EPYC).", "a core hole of a slab in VASP, in PBEsol and then RPBE and then r²SCAN, 2 runs (65 atoms): 1,008 to 1,087 s each on 16 vCPUs (AMD EPYC, Intel Xeon)."]}